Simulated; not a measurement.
{"formula": "TlScGeI6", "space_group": "P312", "property": "orbital make-up of the electronic states", "method": {"name": "r²SCAN+rVV10, with Löwdin's projections of the states", "program": "our DFT code", "known_error": "In our tests on 61 crystals, our DFT code and VASP agreed within 0.05 eV on a centre and 1 point on a share nine times in ten, but another choice of orbitals often changes a share by 10 to 60% of itself, and typically moves a centre by 0.1 eV, or by 0.3 for an early metal's d and 0.7 for a metal's p."}, "notes": ["Our DFT code projects the states on free atoms' orbitals, made orthogonal by Löwdin's method, and our own script averages over energy, so counts and shares are approximate.", "A shell's centre is the mean energy of the middle 80% of its filled states, over all its element's atoms, and its marks are the means around their 10% and 90% points. Its count includes its share of the bonds, so a formally empty shell has one too.", "Energies are from the valence-band top, and states are counted down to −17 eV. A shell may have gaps between its marks, so its centre is a mean and needn't be a level. Weight in a distant band can pull a mark far out, and the centre too.", "The shares of the highest filled and the lowest empty state are means over any states that are degenerate with them. Those within 0.3 eV can differ, since a flatter band nearby can outweigh that state.", "The rest of the states lies in shells that aren't named, such as most elements' outer s, or in no orbital, as between the atoms. Most metals' empty p shells aren't projected on, so their neighbours' counts and shares take in part of that weight.", "The d shell of Sc is wide enough to take in part of the neighbours' states, so its weight in the filled states can be too high.", "These states are calculated without spin–orbit coupling, which would split I 5p and Tl 6p.", "The remaining notes are on the crystal's structure and ground state.", "The gap of a halide in r²SCAN+rVV10 is typically 25 to 35% too narrow, by our tests.", "With spin–orbit coupling a gap in r²SCAN+rVV10 is usually too narrow, so it needn't be nearer the real one than the gap without."], "values": {"filled_shells": {"Tl 6s": {"electrons_per_atom": 2.0, "centre_eV": -4.16, "lower_mark_eV": -5.1, "upper_mark_eV": -0.6}, "Tl 6p": {"electrons_per_atom": 1.0, "centre_eV": null, "lower_mark_eV": null, "upper_mark_eV": -1.3}, "Sc 3d": {"electrons_per_atom": 1.6, "centre_eV": null, "lower_mark_eV": null, "upper_mark_eV": -0.9}, "Ge 4s": {"electrons_per_atom": 2.0, "centre_eV": -6.37, "lower_mark_eV": -9.5, "upper_mark_eV": -0.2}, "Ge 4p": {"electrons_per_atom": 1.9, "centre_eV": null, "lower_mark_eV": null, "upper_mark_eV": -1.6}, "I 5p": {"electrons_per_atom": 5.3, "centre_eV": -1.88, "lower_mark_eV": -3.5, "upper_mark_eV": -0.7}}, "shares_within_0.3_eV_of_the_valence_band_top_percent": {"I 5p": 75, "Ge 4s": 16, "Sc 3d": 3, "Tl 6s": 3, "Tl 6p": 1, "the rest": 1}, "shares_within_0.3_eV_of_the_conduction_band_bottom_percent": {"Sc 3d": 83, "I 5p": 7, "Ge 4p": 4, "Tl 6p": 3, "the rest": 3}, "shares_of_the_highest_filled_state_percent": {"I 5p": 66, "Ge 4s": 14, "Tl 6s": 12, "Sc 3d": 5, "the rest": 2}, "shares_of_the_lowest_empty_state_percent": {"Sc 3d": 84, "Tl 6p": 6, "Ge 4p": 5, "I 5p": 3, "the rest": 3}}, "structure": {"cell": {"a": 7.559, "c": 7.305}, "sites": [["Tl", "1a", 0, 0, 0], ["Sc", "1d", "1/3", "2/3", 0.5], ["Ge", "1f", "2/3", "1/3", 0.5], ["I", "6l", 0.0088, 0.3728, 0.7308]], "relaxed_in": "r²SCAN+rVV10", "starting_structure": "a calculated one from the Alexandria database"}, "ground_state": {"method": "r²SCAN+rVV10", "program": "our DFT code", "energy_above_hull_meV_per_atom": 35, "magnetic_order": "none"}, "notes_on_the_results": {"notes": ["Part of Tl 6p lies far down, among the s bands, which pull its lower mark down to −12.2 eV, and can pull its centre too, which comes out at −4.07 eV, so neither is given as a value.", "Part of Sc 3d lies far down, among the s bands, which pull its lower mark down to −7.1 eV, and can pull its centre too, which comes out at −2.14 eV, so neither is given as a value.", "Part of Ge 4p lies far down, among the s bands, which pull its lower mark down to −11.4 eV, and can pull its centre too, which comes out at −3.78 eV, so neither is given as a value."]}, "run_times": {"this_property": ["Our DFT code, r²SCAN+rVV10 single point with density of states (9 atoms, 4×4×4 k-mesh, 648-point k-mesh for the density of states): 52 s on 16 vCPUs (Intel Xeon)."]}}